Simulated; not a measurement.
{"formula": "Hg2Ge2AsP3", "space_group": "C2", "property": "lattice thermal conductivity", "of": {"temperature_K": 300}, "method": {"name": "the phonons' Boltzmann equation with three-phonon, four-phonon and isotope scattering but none by electrons, and wave-like tunnelling between branches, on forces from r²SCAN", "program": "The DFT code, phono3py 4.13 and FourPhonon 1.3, with our own scripts for the force constants", "known_error": "In our test of r²SCAN near 300 K on 44 crystals that are bonded in three dimensions, it lay typically 13% above single crystals' measured values and 50% above polycrystals', and one in ten was off by a factor of 2. None of those was a metal or a magnet, or held hydrogen."}, "notes": ["As and P are ordered here on sites with like surroundings, over which a real sample may mix them at random. The conductivity is the ordered model's. Scattering by disorder is left out, so the disordered alloy's may be several times lower, above all where it mixes unlike masses.", "The conductivity is a mean over directions, for the perfect lattice as it is at 0 K, whether or not that survives to this temperature.", "The force constants were fitted to the forces in 178 randomly displaced supercells, without the long-range forces of Born charges, which need a gap.", "In r²SCAN the crystal has no gap, or one of under 0.1 eV. Heat that electrons carry, which is most of a good metal's, is left out, and so is their scattering of phonons. In our test, InAs, InSb and black phosphorus, whose calculated gaps are under 0.1 eV, came within 13% of their measured conductivities. Cu, TiC and θ-TaN came within 15% of the lattice's part in published calculations that have that scattering, but W was 4 times as high. Al was about 2 to 3.5 times as high as published even without it. TiN, HfN, TaC and NbC, which were checked for their high values, were 4 to 9 times as high as published lattice parts.", "The strongest bonds set the cubic forces' share, which says little of a loosely held atom.", "The carriers' medians are weighted by the heat that each mode carries, and that of the free path needn't be the product of the other two. These medians follow whichever modes still carry the heat, so more scattering can raise them.", "Branches are counted from the lowest at each wavevector.", "The phonons' mesh has 1,210 wavevectors, and a listed mode's share of the heat is that of all its equivalent wavevectors together. The modes nearest Γ also stand for the longer waves that the mesh misses, so their shares, and those of the lowest frequencies, depend on the mesh. The four-phonon rates are sampled at random, so the lifetime and share of a mode that is scattered mostly that way can be far off.", "Tunnelling between branches is in the conductivity, and is left out of the shares of the heat and of the medians.", "The grains' walls are taken to scatter every phonon. The values by axis within one grain have the bulk crystal's tunnelling.", "The heat capacity and the diffusivity too are the vibrations' alone.", "The supercells' electrons are smeared by 0.2 eV, which weakens any anomaly that comes from the Fermi surface.", "Wavevectors q are in the reciprocal axes of the conventional cell.", "The values leave out spin–orbit coupling.", "The remaining notes are on the crystal's structure and ground state.", "The ground state's two gaps alone don't show whether spin–orbit coupling has inverted the bands."], "caution": "The crystal's structure or ground state is in some doubt; see the notes after the results.", "structure": {"cell": {"a": 12.421, "b": 5.773, "c": 5.803, "beta": 117.37}, "sites": [["Hg", "4c", 0.1303, 0, 0.8684], ["Ge", "4c", 0.1263, 0.4854, 0.38], ["As", "2a", 0, 0.7164, 0], ["P", "2b", 0, 0.2701, 0.5], ["P", "4c", 0.2494, 0.2365, 0.282]], "relaxed_in": "r²SCAN", "starting_structure": "a calculated one from the Open Quantum Materials Database"}, "values": {"conductivity_W_per_m_K": 1.9, "conductivity_by_axis_W_per_m_K": {"a": 1.9, "b": 1.9, "c": 2.0}, "principal_conductivities_W_per_m_K": [1.9, 1.9, 2.0], "isotopically_pure_conductivity_W_per_m_K": 2.0, "conductivity_in_100_nm_grains_W_per_m_K": 1.1, "conductivity_by_axis_within_one_100_nm_grain_W_per_m_K": {"a": 1.1, "b": 1.1, "c": 1.2}, "frequency_below_which_heat_is_carried_in_100_nm_grains_cm-1": {"50%": 48, "90%": 140}, "percent_of_heat_by_the_lowest_three_branches_in_100_nm_grains": 42, "lattice_thermal_diffusivity_mm2_per_s": 1.2, "isochoric_heat_capacity_MJ_per_m3_K": 1.63, "heat_carriers": {"median_free_path_nm": 54, "median_speed_km_per_s": 1.9, "median_lifetime_ps": 29, "percent_of_heat_capacity_that_carries_half_the_heat": 0.29}, "frequency_below_which_heat_is_carried_cm-1": {"50%": 26, "90%": 118}, "percent_of_heat_by_frequency_cm-1": {"0 to 20": 29, "20 to 40": 34, "40 to 60": 15, "60 to 80": 3, "80 to 100": 2, "100 to 120": 7, "120 to 140": 4, "140 to 160": 1, "over 160": 5}, "percent_of_heat_by_branch": {"1": 26, "2": 20, "3": 18, "4": 5, "5": 6, "6": 4, "7 to 24": 20}, "modes_that_carry_the_most_heat": [{"branch": 3, "at": "q = (0, 1/11, 0)", "equivalent_wavevectors": 2, "frequency_cm-1": 21, "speed_km_per_s": 3.9, "lifetime_ps": 100, "percent_of_heat": 5.3}, {"branch": 1, "at": "q = (0, 0, 1/11)", "equivalent_wavevectors": 2, "frequency_cm-1": 12, "speed_km_per_s": 2.3, "lifetime_ps": 180, "percent_of_heat": 3.6}, {"branch": 3, "at": "q = (0, 0, 1/11)", "equivalent_wavevectors": 2, "frequency_cm-1": 25, "speed_km_per_s": 3.9, "lifetime_ps": 61, "percent_of_heat": 3.3}, {"branch": 1, "at": "q = (1/5, 0, −1/11)", "equivalent_wavevectors": 2, "frequency_cm-1": 12, "speed_km_per_s": 2.1, "lifetime_ps": 170, "percent_of_heat": 2.8}, {"branch": 1, "at": "q = (1/5, 1/11, −1/11)", "equivalent_wavevectors": 4, "frequency_cm-1": 16, "speed_km_per_s": 1.9, "lifetime_ps": 130, "percent_of_heat": 2.8}, {"branch": 1, "at": "q = (0, 1/11, 1/11)", "equivalent_wavevectors": 4, "frequency_cm-1": 16, "speed_km_per_s": 1.9, "lifetime_ps": 130, "percent_of_heat": 2.8}, {"branch": 1, "at": "q = (1/5, 0, 0)", "equivalent_wavevectors": 2, "frequency_cm-1": 16, "speed_km_per_s": 2.4, "lifetime_ps": 120, "percent_of_heat": 2.5}, {"branch": 1, "at": "q = (1/5, 1/11, 0)", "equivalent_wavevectors": 4, "frequency_cm-1": 14, "speed_km_per_s": 1.7, "lifetime_ps": 140, "percent_of_heat": 2.5}], "heat_capacity_weighted_anharmonic_linewidth_percent_of_frequency": 1.5, "cubic_forces_at_classical_thermal_displacements_percent_of_harmonic": 18, "four_phonon_percent_of_heat_carrying_phonons_scattering": 21, "tunnelling_percent_of_conductivity": 3}, "ground_state": {"method": "r²SCAN", "program": "dft", "energy_above_hull_meV_per_atom": 22, "magnetic_order": "none"}, "notes_on_the_results": {"notes": ["The direction of the lowest principal value lies 18° from the normal to b and c.", "The conductivity would be 32% higher without four-phonon scattering, and unchanged in the relaxation-time approximation.", "Our own correction for the longest sound waves, which phono3py's mesh samples poorly, gives 18% of the conductivity.", "Tunnelling isn't calculated again for the mean values without four-phonon scattering, with one isotope of each element and in grains, but is held at 0.05 W/(m K).", "By the fitted force constants, the lowest optical mode at Γ is 36 cm⁻¹, moving the atoms mostly along b, with 84% of its kinetic energy on Hg; and the lowest mode of the waves that double the cell, at the zone-boundary point q = (1, 0, 0), is 27 cm⁻¹, moving the atoms mostly along b, with 89% of its kinetic energy on Hg. Under 40 cm⁻¹ the fit can be off by tens of cm⁻¹, and can hide a weak instability.", "A separate calculation of its harmonic spectrum, by frozen waves, found no imaginary mode at its own wavevectors.", "The remaining notes are on the crystal's structure and ground state.", "In r²SCAN, a gap as narrow as this crystal's is often half the real one, or less."]}, "run_times": {"this_property": ["Drawing of randomly displaced supercells: 1 s on 4 vCPUs (AMD EPYC).", "r²SCAN single point, 182 runs: from 13 s (24 atoms, 36 k-points) to 80 s (40 atoms, 60 k-points) on 16 vCPUs (AMD EPYC), summing to 76 min.", "phono3py and FourPhonon, phonon Boltzmann transport with three-phonon scattering and randomly sampled four-phonon processes, after a fit of force constants to given forces (8 atoms, 1,210 three-phonon q-points): 6.0 min on 16 vCPUs (Intel Xeon).", "Together these used 22 vCPU-hours."]}}